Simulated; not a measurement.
{"formula": "Ag3AuSe2", "space_group": "I4_132", "property": "point defect", "of": {"defect": "interstitial Se"}, "method": {"name": "HSE06 supercell at one k-point, with the atoms held where r²SCAN left them after a search in PBEsol, and corrected for its size", "program": "VASP 6.6.1, with our DFT code for the band gap and the permittivities, and pydefect 0.10.1 for the correction"}, "notes": ["Charges from 0 to −2 were calculated, in a supercell of 48 atoms whose images lie 10.0 Å apart. There, at one mean-value k-point, away from Γ, VASP relaxed eight defect structures with PBEsol, and then, with r²SCAN, the best at each charge that the defect held. A relaxation stops, often at its first step in the second functional, once it is predicted to gain under 4 meV more in the first or 8 meV in the second, and that gain is counted. One that runs out of steps may have up to 50 meV left. The size correction (after Kumagai and Oba) uses a static permittivity of 21, from our DFT code's perturbation theory with r²SCAN. That functional gives this crystal a direct gap of only 0.43 eV, so the permittivity is a rough one, from a coarse k-mesh that avoids the points of high symmetry.", "Only its likeliest places were calculated, so a lower one may have been missed. Only the nearest neighbours are listed, so longer bonds may be left out.", "The remaining notes are on the crystal's structure and ground state.", "r²SCAN puts Cu's and Ag's filled d levels too high, so such a compound's gap is typically 0.6 to 1.1 eV too narrow, and can close."], "caution": "The crystal's structure or ground state is in some doubt; see the notes after the results.", "structure": {"cell": {"a": 10.036}, "sites": [["Ag", "24f", 0.3708, 0, 0.25], ["Au", "8a", 0.125, 0.125, 0.125], ["Se", "16e", 0.2675, 0.2675, 0.2675]], "relaxed_in": "r²SCAN", "starting_structure": "a measured one from the Crystallography Open Database"}, "values": {"host_band_gap_eV": 0.89, "stable_charges": [0], "further_charges_may_be_stable": true, "transition_levels": []}, "ground_state": {"method": "r²SCAN", "program": "our DFT code", "energy_above_hull_meV_per_atom": 0, "magnetic_order": "none"}, "notes_on_the_results": {"notes": ["VASP then ran HSE06 on one of the defect's structures and on the perfect cell, with the atoms held. Those are the states that were stable in r²SCAN or might become so, and the hybrid hasn't tested any other charge. The valence-band top is the perfect cell's highest level, moved by r²SCAN's step from its k-point to the true top, and the gap of 0.9 eV is HSE06's by our DFT code. These values leave out spin–orbit coupling, which widens the ground state's gap by 0.02 eV.", "The defect is neutral at every Fermi level, with no level found in the gap. No positive state was found to be stable in the gap. No negative state was found to be stable in the gap.", "Counting from the valence-band top, the study from r²SCAN's energies, in the same gap, has no level in the gap.", "At a charge of 0, it has 1 Se at 2.39 Å and 3 Ag at 2.53 to 2.71 Å, and one Se atom has moved 1.0 Å away from it.", "No run was made at a positive charge, since the search stops where PBEsol shows no level of the defect's own for more holes, so such a state isn't ruled out.", "The remaining notes are on the crystal's structure and ground state.", "The ground state's band edges weren't searched for again with spin–orbit coupling, so its gap with that may be too wide."], "on_the_method": {"known_error": "This sort of defect wasn't checked systematically, but donors' levels deeper than 0.1 eV were 0.3 eV from measured ones on average, and anion vacancies' 0.5 eV."}}, "run_times": {"this_property": ["Our DFT code, HSE06 single point, 2 runs (24 atoms, 3×3×3 k-mesh): 1.7 min each on 16 vCPUs (AMD EPYC).", "Our DFT code, r²SCAN single point with band energies (24 atoms, 32 k-points, bands at 4 k-points): 22 s on 4 vCPUs (AMD EPYC).", "Our DFT code, r²SCAN DFPT permittivity and Born charges with their ground state (24 atoms, 3×3×3 k-mesh): 12 min on 16 vCPUs (AMD EPYC).", "Our DFT code, r²SCAN DFPT Γ-point phonons with their ground state (24 atoms, 3×3×3 k-mesh): 35 min on 16 vCPUs (AMD EPYC).", "pydefect, finite-size charge corrections, 3 runs: 2 s each on 4 vCPUs (AMD EPYC), summing to 6 s.", "Its runs, timed or not, include those on the perfect crystal, and the semilocal search for the defect's structures."]}}